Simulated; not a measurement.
{"formula": "NaAg2Be2F7", "space_group": "R32", "property": "spin–orbit splittings at the band edges", "method": {"name": "r²SCAN with spin–orbit coupling", "program": "dft", "known_error": "In our tests on 11 semiconductors with no atom heavier than tellurium, r²SCAN's split-off energies were typically 5% under the measured ones (in Carrier and Wei, arXiv:cond-mat/0403409), while its gaps are usually too narrow, and its spin splittings have had only one test against measurement (Sakano et al., arXiv:1205.3005)."}, "notes": ["The bands, and so the gap, were made self-consistent with spin–orbit coupling, with no atom moved.", "Coordinates of k are in the reciprocal axes of the conventional cell.", "The remaining notes are on the crystal's structure and ground state.", "r²SCAN puts Cu's and Ag's filled d levels too high, so such a compound's gap is typically 1 to 2 eV too narrow, and can close."], "structure": {"cell": {"a": 4.993, "c": 20.612}, "sites": [["Na", "3a", 0, 0, 0], ["Ag", "6c", 0, 0, 0.1771], ["Be", "6c", 0, 0, 0.4224], ["F", "3b", 0, 0, 0.5], ["F", "18f", 0.0152, 0.3077, 0.5922]], "relaxed_in": "r²SCAN", "starting_structure": "a calculated one from the Alexandria database"}, "values": {"r²SCAN_gap_without_the_coupling_eV": 2.81, "r²SCAN_gap_with_the_coupling_eV": 2.71, "valence_top_at": "near k = (0.14, 0.42, 0.97)", "conduction_bottom_at": "Γ", "valence_spin_splitting_meV": 40, "valence_spin_splitting_coefficient_α_eV_Å": 0.16, "conduction_spin_splitting_meV": 0, "conduction_spin_splitting_coefficient_α_eV_Å": "under 0.05"}, "ground_state": {"method": "r²SCAN", "program": "dft", "energy_above_hull_meV_per_atom": 44, "magnetic_order": "none"}, "notes_on_the_results": {"notes": ["Without the coupling, the valence edge at the zone-boundary point k = (0, 0.5, 1) has three levels within 117 meV. With it, the second pair of levels there lies 70 meV lower than the first, and the third 145 meV lower. The closest fit to one threefold level has a split-off energy of 79 meV. That doesn't count as a value, since without the coupling another level lies only 135 meV beyond them, and may be among those pairs.", "Without the coupling, the conduction edge isn't a threefold level that lies clear of the other bands, so it gets no split-off energy.", "Spins at the valence edge: the band's two branches lie 40 meV apart. The edge lies 0.176 Å⁻¹ from the zone-boundary point k = (0, 0.5, 1), where time reversal makes them meet, and 15 meV higher than the band there. Near that point they part by 2αk, with a linear coefficient α of 0.16 eV Å along [1 0 0], 0.12 roughly along [1 2 0], and next to nothing at right angles to both. The spins point towards the point or away from it, in a radial pattern. Their component along any one axis makes up at most 74% of their squared length, with each direction of k weighted by its splitting squared. The points that are equivalent to it, or nearly, have other axes, and over them all the share is 49%. Rashba's pattern makes up 4% of the spins' squared length, with the same weights.", "Spins at the conduction edge: the band's two branches lie within 1 meV of each other. Near Γ they have no splitting that is linear in k, or one with a coefficient under 0.05 eV Å."]}, "run_times": {"this_property": ["r²SCAN+SOC single point with band energies (12 atoms, 108 k-points, with a search for the band edges over many further k-points): 23 s on 16 vCPUs (Intel Xeon)."]}}